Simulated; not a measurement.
{"material": "amorphous SiO₂/largely crystalline HfO₂ with an oxide layer of 75% Sn and 25% Ag", "family": "dipole layers between amorphous silica and largely crystalline hafnia", "design": {"dopant": "Sn", "codopant": "Ag", "share": 25}, "added_cations_1e14_per_cm2": {"Ag": 1.81, "Sn": 5.44}, "method": "Learned potentials made this structure. NEP89 quenched the two films, and PET-MAD relaxed them, and then, with every mass set to 25 u, melted the middle of the stack at 5000 K, held it at 3200 K for 4.5 ps, cooled it to 1400 K in 9 ps and then to 100 K, and relaxed it. r²SCAN at 500 eV (PAW, Γ point, dipole correction) then relaxed it for up to 12 steps, towards 0.12 eV/Å. Atoms tagged 0 stayed where the potentials put them, and those tagged 2 moved as one body. The undoped stacks' and crystalline oxides' values were calculated beforehand in the DFT code, with the same PAW files. A threshold shift is the vacuum step of a blank, which is the same stack with a layer of HfO₂, less this stack's.", "check_against_measurements": "This method missed its check: for six elements, differences between mean shifts were 0.32 V off, where 0.25 was allowed and predicting no change gives 0.44. That supports a large change's direction, and not its size. The other quantities are unchecked. No measured shift was compared for Ag. No measured shift was compared for Sn.", "limits": "There is no silicon channel, gate metal or fixed charge, and the layer was put at the interface by hand. The potentials have no explicit long-range electrostatics. PET-MAD's energies favour large dipoles more than r²SCAN's do, so it probably exaggerates differences between layers. The slab's free faces can set its gap. The melt's height is fixed by an assumed volume for each oxide, which the added thickness mostly repeats.", "note": "This is one small glass. Its step scatters from glass to glass by 0.6 to 1.2 V, depending on the layer, so only the mean of many is a prediction. A state's shares are as the DFT code divides it among the atoms, and another division would give other shares.", "zero_of_the_shifts": "The blank only adds HfO₂ to HfO₂, which should shift nothing, yet its vacuum step lies 0.26 ± 0.05 V from that of the stack with no layer, for an unknown cause. So the zero of these shifts is unsure by about that much, and those from the blank were mostly more negative than the measured ones. This layer's mean shift is negative from the blank and positive from the stack with no layer, so the calculation doesn't show which way it moves a threshold.", "threshold_shift_of_all_cells_V": {"mean": -0.268, "standard_error": 0.071, "cells": 116, "mean_from_the_stack_with_no_layer": 0.018}, "r2SCAN": {"vacuum_step_hafnia_less_silica_eV": -1.667, "slab_gap_eV": 1.208, "highest_filled_state_shares": {"O": 0.41, "Si": 0.03, "Hf": 0.01, "Ag": 0.55, "Sn": 0.0}, "lowest_empty_state_shares": {"O": 0.58, "Si": 0.04, "Hf": 0.03, "Ag": 0.02, "Sn": 0.33}, "threshold_shift_V": 0.045, "largest_force_left_eV_per_angstrom": 0.078, "dopants": {"Ag": {"effective_coordination_number": 4.79, "oxygen_bond_angstrom": 2.391, "share_of_its_oxygens_on_Si": 0.82, "share_of_its_oxygens_on_Hf": 0.36}, "Sn": {"effective_coordination_number": 4.93, "oxygen_bond_angstrom": 2.02, "share_of_its_oxygens_on_Si": 0.54, "share_of_its_oxygens_on_Hf": 0.54}}, "Si_O_Si_bridges": 37, "oxygens_on_one_Si": 22, "O_O_bonds": 0}, "structure_from_the_learned_potentials": {"cell_angstrom": [10.5, 10.5, 29.0], "elements": "O Si O Si O O O Si Si Si Si O O O O O O O Si O O O O O O O O Si Si O O O Si Si Si Si O O O O O Si O Si Si O O Si O O O Si Si Si O O Si O O O O O O O O O O Si Si O O Si O O O O Hf O Hf O Hf O O O O O O O Hf O O O O Hf O Hf Hf Hf Hf Hf O O O O O O O O Hf Hf O O O O O O O O Hf Hf O O Hf O Hf O O Hf O Hf O Hf O O Hf O Hf O Hf Hf O Hf O O O O Ag O O O O Sn Sn Sn O O Sn O O O Ag Sn O O Sn", "tags": "111000110111011110001100110111010010110011110001111000000001000001000001122112111111121221121221221122221211112111222112122222222112112122121122111111111111111111111", "positions_angstrom": [[2.793, 4.964, 14.683], [1.608, 0.368, 11.53], [6.794, 2.432, 9.993], [8.991, 2.382, 6.326], [5.299, 9.043, 7.225], [9.316, 6.219, 5.24], [2.096, 10.118, 12.897], [1.926, 3.59, 14.794], [4.609, 7.704, 7.808], [5.131, 0.337, 16.436], [6.788, 2.468, 11.61], [0.038, 0.708, 11.79], [9.418, 9.768, 7.588], [8.681, 9.405, 11.816], [6.951, 5.647, 9.716], [2.241, 0.938, 18.003], [4.366, 5.075, 9.513], [3.86, 3.095, 8.114], [1.38, 1.75, 6.685], [6.755, 5.609, 5.233], [7.19, 3.885, 12.239], [4.886, 7.609, 9.389], [10.026, 8.776, 5.239], [5.055, 3.831, 5.974], [7.921, 1.391, 12.146], [8.801, 0.76, 9.788], [8.08, 2.36, 7.68], [5.406, 6.185, 9.992], [0.475, 4.838, 10.554], [0.357, 8.163, 13.444], [10.437, 7.407, 7.438], [4.92, 1.358, 17.755], [5.292, 5.45, 5.906], [2.692, 6.386, 6.257], [2.559, 0.74, 9.377], [8.342, 5.941, 8.866], [5.303, 6.361, 11.588], [9.723, 5.613, 9.698], [0.071, 2.704, 6.599], [8.96, 0.892, 5.622], [1.848, 4.559, 9.669], [1.668, 9.032, 14.052], [0.807, 6.027, 11.792], [8.988, 0.399, 11.359], [9.948, 10.167, 6.09], [8.339, 5.241, 7.425], [8.464, 3.611, 5.407], [7.609, 1.472, 8.95], [2.772, 2.447, 14.035], [9.464, 1.822, 15.187], [5.32, 2.111, 12.205], [4.161, 2.634, 6.591], [5.199, 0.071, 7.74], [8.218, 5.172, 5.806], [0.951, 0.298, 6.087], [2.693, 2.35, 5.92], [10.4, 7.28, 5.807], [2.547, 5.174, 7.35], [3.906, 0.121, 8.719], [1.793, 9.99, 10.137], [8.208, 7.57, 8.707], [5.4, 6.366, 7.273], [3.919, 6.022, 5.223], [6.625, 0.3, 8.448], [1.715, 1.569, 8.249], [2.562, 1.56, 10.851], [4.995, 1.237, 6.614], [9.597, 8.398, 8.438], [3.162, 4.442, 8.678], [3.12, 7.67, 7.151], [1.366, 6.71, 5.405], [6.732, 4.993, 15.296], [5.357, 6.144, 20.178], [1.778, 9.734, 23.773], [1.779, 6.236, 23.777], [2.653, 7.72, 14.126], [1.214, 2.688, 18.259], [1.776, 2.733, 23.773], [6.875, 9.596, 18.716], [0.114, 6.272, 20.079], [3.799, 0.961, 19.574], [7.491, 1.177, 18.883], [10.382, 2.77, 20.03], [2.854, 6.347, 19.851], [5.265, 2.589, 20.086], [4.183, 4.486, 21.764], [8.867, 9.626, 17.93], [9.432, 4.492, 21.762], [2.929, 7.984, 23.349], [0.634, 8.084, 18.048], [5.334, 9.91, 20.043], [9.436, 7.984, 21.764], [4.084, 9.66, 16.606], [2.925, 0.984, 23.346], [6.704, 0.986, 21.96], [9.632, 3.74, 15.839], [0.343, 9.734, 22.244], [5.594, 6.236, 22.248], [4.054, 7.871, 19.581], [9.678, 8.143, 19.542], [9.429, 0.99, 21.761], [1.458, 4.486, 21.959], [9.469, 9.738, 23.712], [9.467, 2.738, 23.713], [7.499, 4.217, 19.286], [9.471, 6.236, 23.719], [2.166, 4.558, 18.218], [3.094, 7.496, 17.478], [9.888, 7.83, 11.659], [9.399, 4.713, 19.635], [6.708, 4.487, 21.958], [0.481, 6.03, 15.843], [8.136, 9.494, 20.226], [6.159, 6.153, 14.291], [4.179, 0.985, 21.763], [7.03, 6.235, 23.776], [4.22, 9.737, 23.721], [8.572, 6.584, 12.228], [6.347, 2.846, 18.347], [8.175, 0.986, 23.345], [8.35, 6.64, 19.094], [4.22, 6.233, 23.717], [8.179, 7.985, 23.348], [1.463, 7.985, 21.957], [2.925, 4.483, 23.347], [7.027, 2.738, 23.774], [6.71, 7.984, 21.959], [5.59, 2.737, 22.247], [7.029, 9.734, 23.774], [9.34, 0.734, 19.701], [1.391, 9.665, 15.511], [5.591, 9.734, 22.248], [10.088, 1.413, 17.893], [0.218, 9.838, 20.132], [0.34, 2.736, 22.244], [7.797, 2.771, 16.856], [8.177, 4.486, 23.347], [1.454, 0.985, 21.957], [8.568, 0.914, 16.683], [0.342, 6.237, 22.248], [5.798, 7.886, 18.355], [3.704, 4.538, 19.703], [4.185, 7.991, 21.766], [4.217, 2.735, 23.716], [5.058, 4.487, 18.194], [8.214, 4.605, 14.74], [4.496, 7.301, 15.54], [2.693, 2.689, 19.766], [10.322, 8.455, 9.85], [1.284, 3.057, 16.188], [6.974, 5.682, 16.705], [1.308, 6.179, 13.92], [4.718, 2.555, 13.991], [1.477, 6.302, 17.578], [5.654, 3.765, 15.218], [10.418, 3.469, 11.062], [6.542, 5.985, 18.571], [0.5, 4.136, 14.105], [10.075, 4.272, 17.803], [2.947, 9.526, 19.337], [9.635, 2.858, 12.939], [2.18, 9.459, 17.365], [5.133, 0.966, 14.986], [6.687, 10.335, 16.686], [6.893, 5.783, 12.505]]}, "structure_after_r2SCAN": {"cell_angstrom": [10.5, 10.5, 29.0], "elements": "O Si O Si O O O Si Si Si Si O O O O O O O Si O O O O O O O O Si Si O O O Si Si Si Si O O O O O Si O Si Si O O Si O O O Si Si Si O O Si O O O O O O O O O O Si Si O O Si O O O O Hf O Hf O Hf O O O O O O O Hf O O O O Hf O Hf Hf Hf Hf Hf O O O O O O O O Hf Hf O O O O O O O O Hf Hf O O Hf O Hf O O Hf O Hf O Hf O O Hf O Hf O Hf Hf O Hf O O O O Ag O O O O Sn Sn Sn O O Sn O O O Ag Sn O O Sn", "tags": "111000110111011110001100110111010010110011110001111000000001000001000001122112111111121221121221221122221211112111222112122222222112112122121122111111111111111111111", "positions_angstrom": [[3.088, 4.731, 14.347], [1.618, 0.32, 11.487], [6.848, 2.432, 9.958], [8.991, 2.382, 6.326], [5.299, 9.043, 7.225], [9.316, 6.219, 5.24], [2.153, 9.995, 12.783], [2.147, 3.414, 14.621], [4.609, 7.704, 7.808], [5.459, 0.202, 16.221], [6.805, 2.381, 11.566], [0.066, 0.684, 11.79], [9.418, 9.768, 7.588], [8.791, 9.324, 11.84], [6.954, 5.66, 9.75], [2.557, 0.809, 17.812], [4.367, 5.085, 9.504], [3.86, 3.095, 8.114], [1.38, 1.75, 6.685], [6.755, 5.609, 5.233], [7.174, 3.791, 12.256], [4.881, 7.619, 9.391], [10.026, 8.776, 5.239], [5.055, 3.831, 5.974], [7.877, 1.261, 12.104], [8.814, 0.691, 9.783], [8.08, 2.36, 7.68], [5.389, 6.198, 9.993], [0.469, 4.772, 10.502], [0.481, 8.003, 13.398], [10.437, 7.407, 7.438], [5.248, 1.18, 17.581], [5.292, 5.45, 5.906], [2.692, 6.386, 6.257], [2.558, 0.738, 9.364], [8.342, 5.941, 8.866], [5.298, 6.347, 11.594], [9.729, 5.652, 9.699], [0.071, 2.704, 6.599], [8.96, 0.892, 5.622], [1.858, 4.52, 9.648], [1.807, 8.877, 13.92], [0.868, 5.921, 11.744], [9.023, 0.329, 11.359], [9.948, 10.167, 6.09], [8.339, 5.241, 7.425], [8.464, 3.611, 5.407], [7.647, 1.44, 8.943], [2.997, 2.176, 14.034], [9.788, 1.644, 15.029], [5.317, 2.062, 12.115], [4.161, 2.634, 6.591], [5.199, 0.071, 7.74], [8.218, 5.172, 5.806], [0.951, 0.298, 6.087], [2.693, 2.35, 5.92], [10.4, 7.28, 5.807], [2.547, 5.174, 7.35], [3.906, 0.121, 8.719], [1.773, 9.979, 10.07], [8.208, 7.57, 8.707], [5.4, 6.366, 7.273], [3.919, 6.022, 5.223], [6.625, 0.3, 8.448], [1.715, 1.569, 8.249], [2.571, 1.526, 10.844], [4.995, 1.237, 6.614], [9.597, 8.398, 8.438], [3.162, 4.442, 8.678], [3.12, 7.67, 7.151], [1.366, 6.71, 5.405], [7.038, 4.869, 15.175], [5.633, 6.005, 19.993], [2.058, 9.599, 23.584], [2.059, 6.101, 23.589], [2.834, 7.589, 13.928], [1.5, 2.541, 18.092], [2.057, 2.598, 23.585], [7.153, 9.494, 18.545], [0.422, 6.133, 19.872], [4.1, 0.832, 19.387], [7.786, 1.048, 18.714], [10.669, 2.615, 19.861], [3.145, 6.208, 19.569], [5.553, 2.473, 19.877], [4.464, 4.351, 21.575], [9.159, 9.442, 17.773], [9.713, 4.356, 21.574], [3.209, 7.85, 23.16], [0.958, 7.971, 17.903], [5.62, 9.761, 19.879], [9.717, 7.849, 21.576], [4.357, 9.564, 16.321], [3.206, 0.849, 23.157], [6.984, 0.852, 21.772], [9.897, 3.559, 15.705], [0.623, 9.599, 22.055], [5.874, 6.1, 22.059], [4.363, 7.75, 19.381], [9.959, 8.021, 19.337], [9.71, 0.855, 21.572], [1.738, 4.351, 21.77], [9.75, 9.603, 23.523], [9.748, 2.603, 23.525], [7.781, 4.063, 19.107], [9.751, 6.101, 23.531], [2.485, 4.38, 18.042], [3.426, 7.411, 17.293], [9.966, 7.719, 11.62], [9.674, 4.579, 19.46], [6.988, 4.352, 21.769], [0.905, 5.883, 15.768], [8.415, 9.363, 20.044], [6.393, 6.03, 14.224], [4.46, 0.85, 21.575], [7.31, 6.1, 23.588], [4.5, 9.602, 23.533], [8.607, 6.537, 12.198], [6.657, 2.718, 18.114], [8.455, 0.851, 23.157], [8.628, 6.482, 18.99], [4.5, 6.098, 23.528], [8.46, 7.85, 23.159], [1.743, 7.85, 21.769], [3.206, 4.348, 23.159], [7.307, 2.603, 23.586], [6.99, 7.849, 21.771], [5.87, 2.602, 22.059], [7.309, 9.599, 23.586], [9.624, 0.608, 19.524], [1.602, 9.503, 15.392], [5.871, 9.6, 22.06], [10.393, 1.237, 17.714], [0.497, 9.704, 19.956], [0.621, 2.601, 22.056], [8.135, 2.59, 16.683], [8.458, 4.351, 23.158], [1.735, 0.85, 21.768], [8.899, 0.712, 16.48], [0.623, 6.102, 22.059], [6.104, 7.757, 18.181], [4.016, 4.363, 19.505], [4.465, 7.856, 21.578], [4.497, 2.6, 23.527], [5.355, 4.358, 17.997], [8.503, 4.463, 14.599], [4.76, 7.265, 15.299], [2.986, 2.537, 19.604], [10.343, 8.439, 9.834], [1.526, 2.941, 16.046], [7.39, 5.513, 16.587], [1.538, 6.013, 13.804], [4.914, 2.528, 13.949], [1.844, 6.188, 17.534], [5.939, 3.65, 15.207], [10.347, 3.413, 10.903], [6.835, 5.854, 18.401], [0.735, 4.004, 13.968], [10.359, 4.09, 17.665], [3.257, 9.404, 19.149], [9.562, 2.894, 12.821], [2.49, 9.336, 17.177], [5.553, 0.925, 14.82], [6.998, 10.161, 16.502], [6.94, 5.708, 12.364]]}, "run_times": ["melt and quench of 2 cells with the learned potential PET-MAD, 64 runs (165 atoms): 2,189 to 5,012 s each on 4 vCPUs (AMD EPYC, Intel Xeon).", "r²SCAN relaxation, 127 runs (165 atoms): 136 to 1,533 s each on 16 vCPUs (AMD EPYC, Intel Xeon).", "HSE06 single point, 4 runs (165 atoms): 758 to 1,166 s each on 16 vCPUs (Intel Xeon)."]}